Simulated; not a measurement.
{"formula": "PaSn4S7", "space_group": "Cm", "property": "plasma frequency and Fermi velocity", "method": {"name": "r²SCAN+rVV10", "program": "The DFT code and BoltzTraP2 26.3.1", "known_error": "In our tests on 28 metals, its plasma frequencies missed the measured ones by 13% in the median and were mostly too high, most of all in the magnets Fe and FeSn, at 1.7 and 2.6 times the measured."}, "notes": ["BoltzTraP2 interpolated the bands from 514 irreducible k-points. The sums over the Fermi surface are at 300 K, without spin–orbit coupling. The plasma frequency is Drude's, unscreened. All electrons are taken to have one mean free path λ, which isn't calculated. Correlations that make electrons heavier are left out.", "In reality an actinide's 5f bands are much changed by spin–orbit coupling and by correlation, which are left out, so these figures are only a rough guide wherever those bands reach the Fermi level.", "The remaining notes are on the crystal's structure and ground state.", "Few compounds of Pa have been made, so a missing competing phase is likelier than usual."], "values": {"plasma_frequency_eV": 1.43, "rms_fermi_velocity_1e5_m_per_s": 2.23, "resistivity_times_mean_free_path_1e-16_ohm_m2": 55.9, "lowest_plasma_frequency_eV": 0.63, "highest_plasma_frequency_eV": 1.74, "resistivity_times_mean_free_path_along_best_axis_1e-16_ohm_m2": 35.7, "resistivity_times_mean_free_path_along_worst_axis_1e-16_ohm_m2": 255}, "structure": {"cell": {"a": 12.702, "b": 4.013, "c": 12.608, "beta": 105.88}, "sites": [["Pa", "2a", 0, 0, 0], ["Sn", "2a", 0.107, 0, 0.4117], ["Sn", "2a", 0.2419, 0, 0.8304], ["Sn", "2a", 0.4396, 0, 0.574], ["Sn", "2a", 0.7861, 0, 0.2507], ["S", "2a", 0.0894, 0, 0.6093], ["S", "2a", 0.1274, 0, 0.2025], ["S", "2a", 0.3793, 0, 0.0431], ["S", "2a", 0.453, 0, 0.3672], ["S", "2a", 0.6141, 0, 0.9544], ["S", "2a", 0.7532, 0, 0.4461], ["S", "2a", 0.8667, 0, 0.7946]], "relaxed_in": "r²SCAN+rVV10", "starting_structure": "a calculated one from the Alexandria database"}, "ground_state": {"method": "r²SCAN+rVV10", "program": "dft", "energy_above_hull_meV_per_atom": 67, "magnetic_order": "none"}, "notes_on_the_results": {"notes": ["The plasma frequency is 1.74 eV at 3° from a, 1.64 along b and 0.63 at 3° from the normal to the ab plane, with a root mean square of 1.43. On their own k-mesh, these sums have 0.40 states per eV and atom at the Fermi level.", "The resistivity times λ is 35.7 × 10⁻¹⁶ Ω m² at 2° from a, 46.1 along b and 255 at 2° from the normal to the ab plane, with a harmonic mean of 55.9.", "The remaining notes are on the crystal's structure and ground state.", "The ground state's Fermi level lies about 0.3 eV above a gap of about 0.5 eV, with 1 electron between them for every 12 atoms."]}, "run_times": {"this_property": ["r²SCAN+rVV10 single point with band energies, 5 runs (12 atoms, 150 k-points): from 26 s (bands at 69 k-points) to 79 s (bands at 320 k-points) on 16 vCPUs, summing to 4.1 min.", "BoltzTraP2, band interpolation and Boltzmann transport, 3 runs (12 atoms, 3 bands): from 2 s (69 irreducible k-points) to 2 s (514 irreducible k-points) on 4 vCPUs (AMD EPYC), summing to 6 s.", "Together these used 66 vCPU-minutes."]}}